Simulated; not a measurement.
{"step": "Si–Si + NH₃ → Si–NH₂ + H–Si", "site": "a vacancy of O", "place": "5.7 Å into the amorphous SiO₂ from interface 1, Si(001) under SiO₂", "stack": "SiO₂ on Si(001) (model 3)", "series": ["the reactions of one O vacancy (at O153, a vacancy of O) in a stack of SiO₂ on Si(001) (model 3), by the reagent", "the step Si–Si + NH₃ → Si–NH₂ + H–Si, at the O vacancy of amorphous SiO₂ in a stack of SiO₂ on Si(001) (model 3), by its depth at interface 1, Si(001) under SiO₂", "Si–Si + NH₃ → Si–NH₂ + H–Si, at the vacancy that O153 leaves in a stack of SiO₂ on Si(001) (model 3), and in stacks of the same bonding, by the channel's share of Ge"], "model": "The clean cell has 208 atoms and is 10.9 × 10.9 Å in the plane. It repeats 18 Å of Si and 12 Å of amorphous SiO₂, with no vacuum. In the plane the Si has r²SCAN's lattice constant (a = 5.444 Å). The film is one small, fully bonded network of about 2.2 g/cm³, which stands in for the glass. The channel's atoms with one, two and three bonds to O number 2, 5 and 2 at interface 1, and 2, 5 and 0 at interface 2. The cell is one of 48 networks that were annealed by switching bonds under a model of springs, with six H atoms on chosen sorts of site. The learned potential PET-MAD relaxed the lowest, and r²SCAN chose among eight for a low energy, a clean gap, a small field in the channel and a usual density. The cell was aged until 47 anneals and pushes with PET-MAD proposed nothing that r²SCAN put 0.01 eV lower. r²SCAN then relaxed its atoms and its period. A real interface has many local structures, and this is only one. The disorder of so small a cell leaves a built-in field of about 0.5 V/nm in the film, in HSE06, which shifts its levels with depth.", "method": "Plane-wave PAW DFT in our DFT code, with waves that fade out about a cutoff of 510 eV and end at 561, the one k-point (¼, ¼, ¼) and 0.01 eV of Gaussian smearing. A model of springs sketched routes for this step, with its possible partners and the sides from which they meet. PET-MAD and another learned potential followed those, and proposed 8 routes. The meta-GGA r²SCAN took a single point at each one's top, and relaxed the ends of each, with all atoms free in a fixed lattice. It ran a climbing-image nudged elastic band of five inner images on 2 of them, and the one with about the lowest top is given, with a preference for the named bonds and for low ends. The screened hybrid HSE06 then relaxed that route's ends and band again. The values in the double range-separated hybrid HISS are single points on HSE06's structures. The values in r²SCAN+rVV10 and the GGA RPBE are single points on r²SCAN's structures. The periodic images of each stage's fitted dipole are removed by this study's own model of layered dielectrics. Every functional's start, top and end were solved with a search for lower electronic states. This is one step at one site of one model, and another mechanism can be lower. The energies have no vibrations, tunnelling or temperature.", "known_errors": "Against 10 measured activation energies of H₂'s reaction with dangling bonds and of the H's loss, with zero-point terms, HSE06 was 0.35 eV off on average (16% of their size). That missed our marks, but beat predicting no change between like cases. The others' mean misses were: HISS 0.36 eV (17%), r²SCAN 0.39 eV (18%). At the Si and Ge of a channel, its barriers counted from H₂ in the gas were on average 0.33 eV too low (21%), and its energies to free an H atom 0.48 eV too high (18%). Some of the measured barriers count from H₂ dissolved in the oxide, which could move that first error by 0.1 eV (6%) either way. Those are all in Si, SiGe, SiC or SiO₂, and no other material's, passivant's or step's energy was checked. In 162 cases drawn at random, a wider search from another seed found a top over 0.1 eV lower in r²SCAN for 11, by up to 1.05 eV (65% of its barrier). In 124 cases, VASP's r²SCAN barrier on the same structures differed by 0.01 eV on average (0.9%). A site alone was relaxed once from the clean stack's structure, with no search for lower forms. ", "notes": ["In HSE06 and r²SCAN the program warned that an end may lie above its minimum, which would make the barrier from it too low.", "In HSE06 and r²SCAN an atom over 5 Å away moves by over 0.4 Å between the ends, so the energies may include a change in the stack itself.", "In r²SCAN the path passes a well of at least 0.21 eV, so it is more than one step, and only one of its tops was climbed.", "In r²SCAN the path dips at least 0.06 eV under its start on that side of the top, so the barrier from that dip is higher."], "conventions": "The reaction energy is the end's less the start's. Each is this route's own local minimum, with the reactants or the products side by side, and their lowest form can lie well under it. Atoms keep their numbers in the clean stack, but for added ones and the site's own H, which follow those, and z runs across the layers. Each near atom is given in one periodic image, so a bond may cross the cell's edge. An IAO charge is an atom's charge in our DFT code's intrinsic atomic orbitals.", "bonds_in_HSE06": {"broken": ["Si118–Si137", "N209–H212"], "formed": ["Si118–H212", "Si137–N209"]}, "barrier_eV": {"HSE06": 0.96, "HISS": 0.8, "r²SCAN": 1.11, "r²SCAN+rVV10": 1.13, "RPBE": 1.67}, "reverse_barrier_eV": {"HSE06": 2.2, "HISS": 2.44, "r²SCAN": 2.25, "r²SCAN+rVV10": 2.2, "RPBE": 2.05}, "reaction_energy_eV": {"HSE06": -1.24, "HISS": -1.64, "r²SCAN": -1.13, "r²SCAN+rVV10": -1.07, "RPBE": -0.38}, "eV over the neutral site alone and NH₃ in the gas": {"start": {"HSE06": -0.17, "HISS": -0.2, "r²SCAN": -0.39, "r²SCAN+rVV10": -0.62, "RPBE": 0.2}, "top": {"HSE06": 0.8, "HISS": 0.6, "r²SCAN": 0.73, "r²SCAN+rVV10": 0.51, "RPBE": 1.87}, "end": {"HSE06": -1.4, "HISS": -1.83, "r²SCAN": -1.52, "r²SCAN+rVV10": -1.69, "RPBE": -0.18}}, "agreement_of_the_functionals": {"spread_of_the_barrier": "0.87 eV, or 91% of HSE06's barrier", "all_give_the_reaction_energy_one_sign": true}, "paths": {"HSE06": {"distance_along_it_angstrom": [0.0, 1.75, 3.25, 4.91, 6.76, 8.74, 10.97], "uncorrected_energy_eV": [0.0, 0.11, -0.03, 0.03, 0.7, 0.99, -1.24], "lengths_angstrom": {"Si118–Si137": [2.54, 2.51, 2.52, 2.58, 2.9, 3.72, 3.99], "Si118–H212": [3.28, 3.12, 3.26, 3.17, 2.81, 2.44, 1.45], "Si137–N209": [3.75, 2.57, 2.2, 2.09, 1.93, 1.83, 1.68], "N209–H212": [1.01, 1.01, 1.01, 1.02, 1.02, 1.03, 2.49]}}, "r²SCAN": {"distance_along_it_angstrom": [0.0, 1.2, 3.01, 4.83, 7.02, 9.33, 11.52], "uncorrected_energy_eV": [0.0, 0.15, 0.1, -0.06, 0.61, 1.14, -1.13], "lengths_angstrom": {"Si118–Si137": [2.53, 2.53, 2.51, 2.52, 2.8, 3.71, 3.95], "Si118–H212": [3.22, 3.06, 3.19, 3.26, 2.85, 2.41, 1.45], "Si137–N209": [3.76, 3.44, 2.33, 2.17, 1.98, 1.83, 1.68], "N209–H212": [1.02, 1.01, 1.01, 1.02, 1.02, 1.03, 2.5]}}}, "hydrogen's_vibrations_in_r²SCAN": {"moving_atoms_with_all_others_held": ["H212"], "harmonic_modes_per_cm": {"start": [849, 1232, 3414], "top": [938, 1180, 3121], "end": [777, 960, 2338]}, "note": "The top's unstable mode needs atoms that are held here, so it isn't among these, and the top's zero-point term keeps a mode too many.", "zero_point_energy_to_add_eV": {"barrier": {"H": -0.016, "D": -0.011}, "reverse_barrier": {"H": 0.072, "D": 0.051}, "reaction_energy": {"H": -0.088, "D": -0.062}}}, "rates": {"about": "Estimates as (kT/h) exp(−barrier/kT), with any zero-point term above, and with no entropy or tunnelling. They are for atoms that already lie as at that end, so the supply of a reactant isn't in them. A barrier under 0.15 eV has none, nor has a path with no top between its ends, or an end that is held or that lies over a dip. The isotope ratio is from the harmonic partition functions of the modes above. An error of 0.1 eV is a factor of 18 at 125 °C, and of 6 at 400 °C.", "forward at 125 °C": {"log10_per_second": {"HSE06": 1.0, "HISS": 3.0, "r²SCAN": -0.9, "r²SCAN+rVV10": -1.2, "RPBE": -8.0}, "spread_in_decades": 11.0, "rate_over_that_with_D_for_every_moving_H": 1.2}, "forward at 400 °C": {"log10_per_second": {"HSE06": 6.1, "HISS": 7.3, "r²SCAN": 5.0, "r²SCAN+rVV10": 4.8, "RPBE": 0.8}, "spread_in_decades": 6.5, "rate_over_that_with_D_for_every_moving_H": 1.1}, "reverse at 125 °C": {"log10_per_second": {"HSE06": -15.8, "HISS": -18.9, "r²SCAN": -16.5, "r²SCAN+rVV10": -15.8, "RPBE": -13.9}, "spread_in_decades": 5.0, "rate_over_that_with_D_for_every_moving_H": 0.6}, "reverse at 400 °C": {"log10_per_second": {"HSE06": -3.9, "HISS": -5.7, "r²SCAN": -4.2, "r²SCAN+rVV10": -3.9, "RPBE": -2.7}, "spread_in_decades": 3.0, "rate_over_that_with_D_for_every_moving_H": 0.7}}, "electrons_in_HSE06": {"gap of Si, eV": 1.13, "start": {"iao_charges": {"N209": -0.83, "H210": 0.31, "H211": 0.3, "H212": 0.3, "Si118": 1.39, "Si137": 1.4}, "localised orbitals over the valence edge of Si": [{"eV": -3.18, "spin": "both", "filling": 1.0, "largest_shares": {"Si118": 0.16, "Si137": 0.15, "O193": 0.08, "O176": 0.05}}, {"eV": -2.93, "spin": "both", "filling": 1.0, "largest_shares": {"N209": 0.47, "O114": 0.1}}]}, "top": {"iao_charges": {"N209": -0.73, "H210": 0.33, "H211": 0.37, "H212": 0.35, "Si118": 0.83, "Si137": 1.79}, "localised orbitals over the valence edge of Si": [{"eV": 0.28, "spin": "both", "filling": 1.0, "largest_shares": {"Si118": 0.53, "H212": 0.09, "O159": 0.09}}]}, "end": {"iao_charges": {"N209": -0.98, "H210": 0.31, "H211": 0.33, "H212": -0.17, "Si118": 1.57, "Si137": 1.77}}}, "ends_in_HSE06": {"start": [{"atom": "N209", "bonds_angstrom": {"H211": 1.01, "H210": 1.012, "H212": 1.013}, "bond_angles_degrees": [106.8, 107.0, 107.3]}, {"atom": "H210", "bonds_angstrom": {"N209": 1.012}}, {"atom": "H211", "bonds_angstrom": {"N209": 1.01}}, {"atom": "H212", "bonds_angstrom": {"N209": 1.013}}, {"atom": "Si118", "bonds_angstrom": {"O176": 1.616, "O159": 1.648, "O194": 1.651, "Si137": 2.541}, "bond_angles_degrees": [106.2, 106.3, 107.1, 107.2, 107.2, 122.1]}, {"atom": "Si137", "bonds_angstrom": {"O198": 1.625, "O193": 1.637, "O201": 1.65, "Si118": 2.541}, "bond_angles_degrees": [101.9, 102.4, 109.6, 109.6, 112.7, 120.6]}], "end": [{"atom": "N209", "bonds_angstrom": {"H210": 1.004, "H211": 1.005, "Si137": 1.683}, "bond_angles_degrees": [112.1, 119.1, 121.8]}, {"atom": "H210", "bonds_angstrom": {"N209": 1.004}}, {"atom": "H211", "bonds_angstrom": {"N209": 1.005}}, {"atom": "H212", "bonds_angstrom": {"Si118": 1.454}}, {"atom": "Si118", "bonds_angstrom": {"H212": 1.454, "O176": 1.607, "O194": 1.636, "O159": 1.638}, "bond_angles_degrees": [104.1, 107.4, 108.3, 108.8, 113.6, 114.7]}, {"atom": "Si137", "bonds_angstrom": {"O201": 1.618, "O193": 1.622, "O198": 1.638, "N209": 1.683}, "bond_angles_degrees": [98.4, 102.5, 105.9, 108.1, 121.4, 122.1]}]}, "near_atoms_in_HSE06_angstrom": {"start": {"H212": [1.76, -2.55, 0.47], "N209": [1.44, -3.47, 0.73], "H211": [0.75, -3.35, 1.46], "H210": [0.96, -3.86, -0.07], "O176": [1.2, 0.08, 1.42], "Si137": [-1.5, -1.3, -0.09], "O179": [0.73, 2.27, -0.91], "Si118": [-0.25, -0.42, 1.94], "O198": [-2.96, -0.6, -0.27], "Si134": [2.32, 2.0, -1.09], "O204": [2.48, 0.71, -2.05], "O201": [-0.86, -1.16, -1.6], "Si121": [2.76, 0.48, 1.4], "O145": [2.98, 1.69, 0.34], "O193": [-1.69, -2.88, 0.29], "O194": [0.0, -1.72, 2.92], "O191": [0.94, -1.01, -3.42], "O159": [-0.84, 0.8, 2.88], "O147": [3.57, -0.81, 0.86], "Si131": [2.01, 0.21, -3.52], "Si125": [-0.63, -1.43, -3.22], "Si117": [-3.96, 0.24, -1.24], "O149": [0.11, 4.36, 0.58], "O163": [-1.5, 3.3, 2.4], "Si140": [-1.82, 2.02, 3.36], "O143": [-3.3, 1.36, 3.28], "O166": [3.91, -2.49, -1.15], "Si132": [-2.47, -4.01, 1.16], "Si126": [4.63, -1.4, -0.19], "O173": [0.74, 4.67, -1.94], "Si116": [0.29, -2.3, 4.42], "O182": [-1.43, -4.93, 1.98], "O188": [-2.73, -4.35, -2.08], "O150": [0.65, 4.79, 3.06], "O146": [1.54, -1.49, 5.09], "Si124": [4.11, -4.11, -0.98], "O177": [2.98, -4.81, -1.91], "O165": [0.66, -3.89, 4.43], "O114": [3.93, -4.63, 0.53], "H115": [3.04, -4.37, 0.88]}, "top, those over 0.1 Å from the start": {"H212": [0.0, 0.0, 0.0], "N209": [0.04, -0.93, -0.43], "H211": [0.53, -1.49, 0.26], "H210": [0.58, -0.92, -1.3], "O176": [1.38, 0.22, 1.91], "Si137": [-1.66, -1.57, -0.7], "O179": [0.67, 2.15, -0.92], "Si118": [-0.2, -0.17, 2.43], "O198": [-2.91, -0.61, -0.46], "Si134": [2.26, 1.87, -1.14], "O204": [2.29, 0.55, -2.1], "O201": [-1.54, -1.6, -2.3], "Si121": [2.88, 0.55, 1.53], "O145": [2.96, 1.57, 0.26], "O193": [-1.68, -2.95, 0.11], "O194": [0.17, -1.62, 3.24], "O191": [0.72, -1.1, -3.48], "O159": [-0.42, 1.01, 3.63], "O147": [3.62, -0.8, 0.99], "Si131": [1.85, 0.09, -3.6], "Si125": [-0.81, -1.66, -3.75], "Si117": [-4.02, 0.23, -1.32], "O149": [0.16, 4.21, 0.63], "O163": [-1.37, 3.32, 2.58], "Si140": [-1.61, 2.09, 3.64], "O143": [-3.03, 1.33, 3.36], "O166": [3.9, -2.56, -0.97], "Si132": [-2.42, -4.05, 1.09], "Si126": [4.65, -1.42, -0.08], "O173": [0.74, 4.58, -1.91], "Si116": [0.35, -2.29, 4.67], "O182": [-1.37, -4.97, 1.87], "O188": [-2.72, -4.35, -2.22], "O150": [0.73, 4.92, 3.05], "O146": [1.5, -1.46, 5.48], "Si124": [4.15, -4.18, -0.87], "O177": [3.0, -4.96, -1.69], "O165": [0.77, -3.87, 4.65], "O114": [4.02, -4.74, 0.63], "H115": [4.39, -4.28, 1.38]}, "end, those over 0.1 Å from the start": {"H212": [-1.08, -0.01, 1.66], "N209": [0.01, -1.19, -0.23], "H211": [0.54, -1.83, 0.33], "H210": [0.6, -0.6, -0.79], "O176": [1.46, 0.31, 1.96], "Si137": [-1.54, -1.62, -0.72], "O179": [0.66, 2.18, -0.97], "Si118": [0.03, -0.05, 2.6], "O198": [-2.84, -0.65, -0.45], "Si134": [2.24, 1.89, -1.19], "O204": [2.29, 0.56, -2.12], "O201": [-1.53, -1.55, -2.34], "Si121": [2.95, 0.61, 1.48], "O145": [2.95, 1.62, 0.22], "O193": [-1.79, -3.01, 0.06], "O194": [0.14, -1.56, 3.22], "O191": [0.76, -1.12, -3.58], "O159": [-0.35, 1.09, 3.72], "O147": [3.63, -0.76, 0.95], "Si131": [1.86, 0.09, -3.61], "Si125": [-0.79, -1.67, -3.76], "O149": [0.16, 4.22, 0.6], "O163": [-1.34, 3.3, 2.57], "Si140": [-1.59, 2.13, 3.67], "O143": [-2.95, 1.28, 3.35], "O166": [3.93, -2.53, -1.01], "Si132": [-2.47, -4.09, 1.05], "Si116": [0.34, -2.29, 4.65], "O182": [-1.41, -5.0, 1.85], "O188": [-2.74, -4.39, -2.23], "O150": [0.73, 4.93, 3.01], "O146": [1.51, -1.44, 5.41], "O177": [2.99, -4.93, -1.72], "O165": [0.76, -3.86, 4.57], "O114": [3.98, -4.71, 0.6], "H115": [4.38, -4.24, 1.34]}}, "other_routes_in_r²SCAN": ["Its top lies 0.00 eV over the given one's, and in it Si137–N209 doesn't change as named."], "run_times": ["r²SCAN relaxation in our DFT code (208 atoms): 37 s on 16 vCPUs (AMD EPYC).", "r²SCAN single point with a search for lower states in our DFT code, 5 runs (207 to 211 atoms): 67 to 383 s each on 16 vCPUs (AMD EPYC, Intel Xeon).", "sketches of the reaction's routes from a model of springs, 2 runs: 6 to 7 s each on 2 vCPUs (AMD EPYC).", "searches for saddles and their ends with a learned potential, and not DFT, 2 runs (211 atoms): 147 to 166 s each on one shared H100.", "r²SCAN single point in our DFT code, 20 runs (211 atoms): 23 to 221 s each on 16 vCPUs (AMD EPYC, Intel Xeon).", "r²SCAN relaxation of a reaction's end in our DFT code, 39 runs (207 to 211 atoms): 55 to 537 s each on 16 vCPUs (AMD EPYC, AMD EPYC 9755, Intel Xeon, Intel Xeon 6975P-C, Intel Xeon Platinum 8488C).", "search of the reaction's routes with the learned potential PET-MAD, 2 runs (211 atoms): 889 to 915 s each on 16 vCPUs (AMD EPYC).", "r²SCAN elastic band in our DFT code, 5 runs (211 atoms): 789 to 2,497 s each on 16 vCPUs (AMD EPYC, AMD EPYC 9755, Intel Xeon).", "HSE06 relaxation in our DFT code (208 atoms): 17 s on one H200.", "HSE06 single point with a search for lower states in our DFT code (208 atoms): 27 s on one H200.", "HSE06 relaxation of a reaction's end in our DFT code, 3 runs (207 to 211 atoms): 146 to 360 s each on 16 vCPUs (AMD EPYC, Intel Xeon).", "HSE06 elastic band in our DFT code (211 atoms): 4,492 s on 16 vCPUs (AMD EPYC).", "HSE06 single point with a search for lower states in our DFT code, 3 runs (211 atoms): 27 s each on one H100.", "HSE06 single point with a search for lower states in our DFT code (207 atoms): 764 s on 16 vCPUs (Intel Xeon).", "HISS single point with a search for lower states in our DFT code, 3 runs (211 atoms): 41 to 42 s each on one H100.", "HISS single point with a search for lower states in our DFT code (208 atoms): 50 s on one H200.", "HISS single point with a search for lower states in our DFT code (207 atoms): 739 s on 16 vCPUs (AMD EPYC).", "RPBE single point with a search for lower states in our DFT code, 5 runs (207 to 211 atoms): 44 to 158 s each on 16 vCPUs (AMD EPYC, AMD EPYC 9755, Intel Xeon).", "r²SCAN+rVV10 single point with a search for lower states in our DFT code, 5 runs (207 to 211 atoms): 80 to 175 s each on 16 vCPUs (AMD EPYC, Intel Xeon, Intel Xeon 6975P-C).", "r²SCAN displacements of hydrogen in our DFT code, 3 runs (211 atoms): 140 to 225 s each on 16 vCPUs (AMD EPYC, Intel Xeon)."]}